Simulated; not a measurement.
{"material": "Mo₃Si on InAlAs₂(110)", "family": "semiconductors under one contact", "design": {"semiconductor": "InAlAs2", "face": "(110)", "contact": "Mo3Si"}, "name": "Mo₃Si on InAlAs₂(110)", "semiconductor": "InAlAs2", "semiconductor_face": "(110)", "contact": "Mo3Si", "contact_structure": "A15", "contact_space_group": "Pm-3n", "spin": "none, so any magnetic order is left out", "terminating_element": null, "segregated_element": null, "method": "Periodic cells of alternating semiconductor and contact, each with two interfaces and its own orientation of the contact, which takes the strain. The learned potential PET-MAD chose each cell's endings and arrangement. Our DFT code then relaxed all but the semiconductor's middle in r²SCAN (PAW, 480 eV). A barrier joins r²SCAN's Fermi level to the bulk's HSE06 band edges through the electrostatic potential in that middle, with spin–orbit coupling in the valence edge. It and the interface energy are means of the cell's two interfaces. The interface energy is against the bulk semiconductor and the strained contact, whose strain energy is the learned potential's, at the chemical potentials given, which are in the middle of any range that is left free, and against the pure element for any added atoms. That with no reservoir has each cell at the potentials that favour it least, of those that the two crystals allow with the difference between the two mixed elements held as given. A relaxation has settled once its forces are under 0.12 eV/Å and the next step promises under 0.03 eV, or once they are under 0.35 eV/Å and two steps have gained under 0.03 eV.", "check_against_measurements": {"summary": "The calculated electron barriers were compared with 84 published values, for cleanly laid metals and a few silicides on 16 semiconductors, and their difference between two semiconductors under one contact was 0.42 eV off (root mean square), or 0.38 eV without two partly finished cases. Diamond, SiC, GaN and ZnO were then set aside, as their barriers had been 0.6 to 1.2 eV off in separate checks of changing the contact, and on the other eleven it was 0.30 eV off, against 0.58 eV for predicting none, with barriers that were 0.16 eV too low on average, and nearly 0.4 eV on ZnS, ZnTe and CdTe. The difference between two contacts on one III–V crystal was worse than predicting none, and so was that between two nitrides or other such compounds on Si or Ge. On Ge, counting a later comparison, six of the seven contacts that were calculated under 0.35 eV measure 0.49 to 0.60. The ordered alloys, InAs, GaSb, AlSb, AlP, BP, BAs, BeTe, CdSe, the polar faces of CdS, compound contacts on any of these but Si and Ge, hole barriers, interface energies and the effect of changing the face are unchecked.", "properties": {"electron barrier": {"bar": "missed, with an error in a change of 0.42 eV, against a bar of 0.40 and 1.50 for predicting no change, once two partly finished cases are counted", "least_change_taken_as_resolved": "0.45 eV"}}, "failed": {"a barrier's change between two contacts on one III–V crystal": "an error in a change of 0.22 eV, against a bar of 0.40 and 0.17 for predicting no change", "a barrier's change between two nitrides or other such compounds on Si or Ge": "an error in a change of 0.36 eV, against a bar of 0.40 and 0.26 for predicting no change"}}, "notes": ["arsenic's chemical potential is against its layers as r²SCAN relaxed them, which lie much further apart than in grey arsenic", "every interface is clean and at 0 K; the search lets the outer 3 to 4 Å of each crystal mix, which for a reactive metal can take up most or all of the contact, as that may be only 11 Å thick", "the search is short and can miss the lowest arrangement, and the barriers have no image lowering or band bending", "the k-mesh is shifted to leave out the zone's centre, so states at a band's very edge aren't sampled; a negative barrier means that the Fermi level lies in the band, and its size is rough", "VASP supplied the band edges' small steps from the k-mesh to the true extrema, and the spin–orbit shift", "the two mixed elements' chemical potentials differ as the energies of formation of InAs and AlAs do, or as nearly as the contact allows", "InAlAs₂ is an ordered crystal, which stands for the alloy with equal parts"], "caution": "Some of these results are doubtful; see the notes after them.", "electron_barrier_eV": 0.46, "hole_barrier_eV": 0.9, "hse06_band_gap_eV": 1.36, "interface_energy_J_per_m2": 1.66, "interface_energy_with_no_reservoir_J_per_m2": 1.8, "values_are": "means over the cells", "cells_without_a_result": 0, "barrier_standard_error_eV": 0.1, "barrier_standard_error_is": "from the 0.14 eV by which such a contact's cells usually scatter", "chemical_potentials_against_the_elements_eV": {"In": -0.37, "Al": -0.85, "As": -0.37, "Mo": -0.22, "Si": -0.66}, "cells": [{"contact_face": "(110)", "contact_strains_percent": [-1.3, -1.8], "area_angstrom2": 98.1, "formula": "Al22As49In24Mo69Si24", "electron_barrier_eV": 0.41, "hole_barrier_eV": 0.95, "interface_energy_J_per_m2": 1.76, "rough_electron_barriers_at_the_semiconductors_upper_and_lower_faces_from_the_field_in_its_middle_eV": [0.46, 0.36], "k_mesh": [4, 2, 1], "largest_force_eV_per_angstrom": 0.118, "relaxation_settled": true, "thickest_mixed_layer_angstrom": 0.0, "contact_atoms": 93, "contact_atoms_over_3.6_angstrom_from_the_semiconductors": 58, "structure_from_the_learned_potential": {"lattice_angstrom": [[8.311, 0.0, 0.0], [0.0, 11.803, 0.0], [-0.903, -1.386, 38.097]], "species": ["Mo", "Mo", "Mo", "Mo", "Mo", "Mo", "Mo", "Mo", "Mo", "Mo", "Mo", "Mo", "Si", "Si", "Si", "Si", "Si", "Si", "Mo", "Mo", "Mo", "Mo", "Mo", "As", "Al", "As", "Al", "As", "As", "As", "As", "In", "In", "In", "As", "As", "In", "Al", "Al", "Al", "Al", "As", "As", "As", "As", "As", "As", "As", "As", "In", "In", "In", "In", "Al", "As", "Al", "As", "Al", "As", "Al", "As", "As", "As", "As", "As", "In", "In", "In", "In", "Al", "As", "Al", "As", "Al", "As", "Al", "As", "As", "As", "As", "As", "In", "In", "In", "In", "Al", "As", "Al", "As", "Al", "As", "Al", "As", "As", "As", "As", "As", "In", "In", "In", "In", "Al", "Al", "As", "As", "As", "Al", "Al", "As", "As", "As", "As", "In", "In", "In", "In", "As", "As", "Mo", "Mo", "Mo", "Mo", "Mo", "Mo", "Mo", "Mo", "Mo", "Mo", "Si", "Si", "Si", "Si", "Si", "Si", "Mo", "Mo", "Mo", "Mo", "Mo", "Mo", "Mo", "Mo", "Mo", "Mo", "Mo", "Mo", "Mo", "Mo", "Mo", "Mo", "Mo", "Mo", "Si", "Si", "Si", "Si", "Si", "Si", "Mo", "Mo", "Mo", "Mo", "Mo", "Mo", "Mo", "Mo", "Mo", "Mo", "Mo", "Mo", "Mo", "Mo", "Mo", "Mo", "Mo", "Mo", "Si", "Si", "Si", "Si", "Si", "Si", "Mo", "Mo", "Mo", "Mo", "Mo", "Mo"], "cartesian_positions_angstrom": [[1.29, 8.811, -14.743], [2.693, 6.855, -14.733], [8.201, 10.756, -14.678], [4.084, 4.906, -14.669], [5.442, 2.912, -14.603], [6.816, 0.923, -14.607], [4.05, 9.303, -13.773], [1.249, 1.39, -13.72], [1.349, 4.46, -13.735], [6.895, 8.294, -13.739], [6.793, 5.336, -13.715], [4.068, 0.554, -13.538], [0.656, 6.857, -13.132], [1.923, 10.701, -13.086], [7.628, 2.943, -13.011], [3.316, 3.035, -12.977], [6.181, 10.644, -12.981], [4.676, 6.875, -12.97], [2.524, 8.295, -12.14], [5.285, 4.258, -12.002], [8.141, 0.175, -11.984], [0.074, 9.32, -11.961], [2.825, 5.504, -11.924], [5.879, 1.505, -11.914], [3.941, 10.668, -11.46], [6.629, 7.001, -11.423], [0.018, 4.889, -11.379], [2.312, 0.964, -11.353], [1.325, 6.935, -10.417], [3.931, 4.751, -9.609], [8.298, 10.772, -9.55], [5.924, 2.864, -9.425], [2.146, 2.804, -9.36], [6.472, 8.818, -9.319], [4.434, 10.452, -9.134], [8.192, 4.112, -9.092], [2.143, 9.236, -9.239], [4.147, 5.927, -7.331], [0.054, 5.833, -7.287], [8.256, 11.815, -7.275], [4.15, 11.841, -7.159], [6.303, 7.189, -7.293], [6.159, 1.371, -7.286], [2.073, 7.31, -7.325], [2.067, 1.287, -7.246], [8.311, 10.455, -5.194], [8.311, 4.554, -5.194], [4.156, 10.455, -5.194], [4.156, 4.554, -5.194], [6.233, 8.852, -5.194], [6.233, 2.951, -5.194], [2.078, 8.852, -5.194], [2.078, 2.951, -5.194], [8.311, 0.0, -3.117], [6.233, 7.249, -3.117], [8.311, 5.901, -3.117], [6.233, 1.348, -3.117], [4.156, 0.0, -3.117], [2.078, 7.249, -3.117], [4.156, 5.901, -3.117], [2.078, 1.348, -3.117], [8.311, 10.455, -1.039], [8.311, 4.554, -1.039], [4.156, 10.455, -1.039], [4.156, 4.554, -1.039], [6.233, 8.852, -1.039], [6.233, 2.951, -1.039], [2.078, 8.852, -1.039], [2.078, 2.951, -1.039], [8.311, 0.0, 1.039], [6.233, 7.249, 1.039], [8.311, 5.901, 1.039], [6.233, 1.348, 1.039], [4.156, 0.0, 1.039], [2.078, 7.249, 1.039], [4.156, 5.901, 1.039], [2.078, 1.348, 1.039], [8.311, 10.455, 3.117], [8.311, 4.554, 3.117], [4.156, 10.455, 3.117], [4.156, 4.554, 3.117], [6.233, 8.852, 3.117], [6.233, 2.951, 3.117], [2.078, 8.852, 3.117], [2.078, 2.951, 3.117], [8.311, 0.0, 5.194], [6.233, 7.249, 5.194], [8.311, 5.901, 5.194], [6.233, 1.348, 5.194], [4.156, 0.0, 5.194], [2.078, 7.249, 5.194], [4.156, 5.901, 5.194], [2.078, 1.348, 5.194], [0.035, 4.418, 7.143], [4.158, 4.513, 7.232], [8.29, 10.547, 7.369], [4.148, 10.517, 7.376], [6.222, 2.95, 7.219], [6.245, 8.928, 7.25], [2.051, 8.941, 7.245], [2.108, 2.877, 7.286], [0.065, 5.726, 9.16], [4.248, 5.968, 9.193], [2.086, 7.126, 9.149], [6.422, 7.162, 9.17], [6.163, 1.501, 9.378], [4.113, 11.936, 9.472], [8.162, 11.867, 9.51], [1.967, 1.394, 9.454], [4.752, 9.181, 11.327], [4.195, 5.098, 11.482], [8.25, 4.718, 11.498], [7.082, 7.704, 11.696], [1.869, 7.618, 11.686], [1.865, 2.851, 11.683], [6.218, 2.752, 11.718], [7.818, 11.204, 12.074], [4.077, 11.86, 12.1], [4.556, 7.242, 13.093], [6.142, 5.266, 13.14], [3.114, 9.581, 13.208], [1.738, 11.634, 13.247], [5.958, 10.022, 13.566], [0.284, 9.009, 13.72], [3.016, 4.851, 13.748], [0.487, 6.011, 13.756], [5.898, 0.895, 13.833], [3.359, 2.03, 13.887], [6.644, 7.434, 14.658], [2.485, 7.441, 14.688], [5.293, 3.471, 14.77], [1.098, 3.492, 14.809], [3.886, 11.379, 14.861], [7.989, 11.397, 14.866], [4.602, 8.931, 15.541], [1.821, 1.086, 15.6], [4.518, 5.89, 15.547], [7.391, 4.983, 15.564], [7.326, 2.002, 15.605], [1.721, 9.897, 15.596], [0.41, 7.448, 16.419], [3.184, 3.512, 16.463], [5.931, 11.354, 16.514], [7.301, 9.389, 16.433], [1.803, 5.482, 16.442], [4.568, 1.54, 16.512], [3.146, 10.875, 17.352], [5.947, 6.919, 17.284], [0.398, 3.006, 17.359], [0.406, 11.877, 17.37], [3.19, 7.94, 17.29], [5.965, 3.991, 17.337], [5.244, 9.39, 18.207], [8.03, 5.477, 18.186], [2.487, 1.543, 18.227], [1.086, 9.4, 18.207], [3.877, 5.475, 18.198], [6.638, 1.533, 18.225], [7.33, 7.928, 19.047], [1.796, 3.996, 19.076], [4.556, 11.855, 19.092], [7.324, 10.873, 19.079], [1.794, 6.95, 19.05], [4.566, 3.008, 19.088], [5.944, 5.466, 19.942], [0.402, 1.531, 19.979], [3.176, 9.406, 19.958], [4.561, 7.436, 19.944], [7.327, 3.495, 19.958], [1.79, 11.372, 19.978], [0.411, 8.921, 20.829], [3.184, 4.98, 20.825], [5.938, 1.028, 20.862], [5.943, 9.904, 20.845], [0.403, 5.955, 20.805], [3.182, 2.024, 20.868], [2.49, 7.451, 21.683], [5.256, 3.492, 21.726], [8.023, 11.366, 21.738], [6.622, 7.426, 21.673], [1.09, 3.491, 21.704], [3.852, 11.368, 21.76], [4.565, 5.959, 22.577], [7.33, 2.023, 22.584], [1.822, 9.918, 22.597], [4.552, 8.915, 22.578], [7.304, 4.951, 22.534], [1.778, 1.04, 22.612]]}, "structure_relaxed_in_r2scan": {"lattice_angstrom": [[8.311, 0.0, 0.0], [0.0, 11.803, 0.0], [-0.862, -1.334, 38.11]], "species": ["Mo", "Mo", "Mo", "Mo", "Mo", "Mo", "Mo", "Mo", "Mo", "Mo", "Mo", "Mo", "Si", "Si", "Si", "Si", "Si", "Si", "Mo", "Mo", "Mo", "Mo", "Mo", "As", "Al", "As", "Al", "As", "As", "As", "As", "In", "In", "In", "As", "As", "In", "Al", "Al", "Al", "Al", "As", "As", "As", "As", "As", "As", "As", "As", "In", "In", "In", "In", "Al", "As", "Al", "As", "Al", "As", "Al", "As", "As", "As", "As", "As", "In", "In", "In", "In", "Al", "As", "Al", "As", "Al", "As", "Al", "As", "As", "As", "As", "As", "In", "In", "In", "In", "Al", "As", "Al", "As", "Al", "As", "Al", "As", "As", "As", "As", "As", "In", "In", "In", "In", "Al", "Al", "As", "As", "As", "Al", "Al", "As", "As", "As", "As", "In", "In", "In", "In", "As", "As", "Mo", "Mo", "Mo", "Mo", "Mo", "Mo", "Mo", "Mo", "Mo", "Mo", "Si", "Si", "Si", "Si", "Si", "Si", "Mo", "Mo", "Mo", "Mo", "Mo", "Mo", "Mo", "Mo", "Mo", "Mo", "Mo", "Mo", "Mo", "Mo", "Mo", "Mo", "Mo", "Mo", "Si", "Si", "Si", "Si", "Si", "Si", "Mo", "Mo", "Mo", "Mo", "Mo", "Mo", "Mo", "Mo", "Mo", "Mo", "Mo", "Mo", "Mo", "Mo", "Mo", "Mo", "Mo", "Mo", "Si", "Si", "Si", "Si", "Si", "Si", "Mo", "Mo", "Mo", "Mo", "Mo", "Mo"], "cartesian_positions_angstrom": [[1.26, 8.774, -14.761], [2.651, 6.804, -14.748], [8.157, 10.712, -14.674], [4.025, 4.841, -14.668], [5.395, 2.858, -14.667], [6.754, 0.879, -14.614], [4.025, 9.256, -13.747], [1.198, 1.345, -13.722], [1.298, 4.42, -13.674], [6.876, 8.252, -13.73], [6.728, 5.27, -13.721], [4.057, 0.559, -13.538], [0.613, 6.826, -13.133], [1.867, 10.645, -13.063], [7.559, 2.88, -12.982], [3.251, 2.984, -12.968], [6.145, 10.602, -12.966], [4.646, 6.833, -12.961], [2.503, 8.252, -12.13], [5.248, 4.169, -12.042], [8.107, 0.138, -12.006], [0.024, 9.215, -11.879], [2.74, 5.529, -11.927], [5.883, 1.488, -11.788], [3.923, 10.654, -11.437], [6.594, 7.026, -11.395], [-0.094, 4.883, -11.37], [2.304, 0.998, -11.377], [1.155, 6.986, -10.394], [3.925, 4.773, -9.622], [8.45, 10.8, -9.558], [5.921, 2.92, -9.39], [2.164, 2.826, -9.362], [6.579, 8.894, -9.308], [4.539, 10.526, -9.128], [8.208, 4.132, -9.07], [2.299, 9.206, -9.296], [4.167, 5.937, -7.351], [0.071, 5.864, -7.296], [8.246, 11.805, -7.295], [4.15, 11.862, -7.152], [6.317, 7.22, -7.304], [6.17, 1.385, -7.275], [2.106, 7.328, -7.325], [2.057, 1.292, -7.243], [8.311, 10.455, -5.194], [8.311, 4.554, -5.194], [4.156, 10.455, -5.194], [4.156, 4.554, -5.194], [6.233, 8.852, -5.194], [6.233, 2.951, -5.194], [2.078, 8.852, -5.194], [2.078, 2.951, -5.194], [8.311, 0.0, -3.117], [6.233, 7.249, -3.117], [8.311, 5.901, -3.117], [6.233, 1.348, -3.117], [4.156, 0.0, -3.117], [2.078, 7.249, -3.117], [4.156, 5.901, -3.117], [2.078, 1.348, -3.117], [8.311, 10.455, -1.039], [8.311, 4.554, -1.039], [4.156, 10.455, -1.039], [4.156, 4.554, -1.039], [6.233, 8.852, -1.039], [6.233, 2.951, -1.039], [2.078, 8.852, -1.039], [2.078, 2.951, -1.039], [8.311, 0.0, 1.039], [6.233, 7.249, 1.039], [8.311, 5.901, 1.039], [6.233, 1.348, 1.039], [4.156, 0.0, 1.039], [2.078, 7.249, 1.039], [4.156, 5.901, 1.039], [2.078, 1.348, 1.039], [8.311, 10.455, 3.117], [8.311, 4.554, 3.117], [4.156, 10.455, 3.117], [4.156, 4.554, 3.117], [6.233, 8.852, 3.117], [6.233, 2.951, 3.117], [2.078, 8.852, 3.117], [2.078, 2.951, 3.117], [8.311, 0.0, 5.194], [6.233, 7.249, 5.194], [8.311, 5.901, 5.194], [6.233, 1.348, 5.194], [4.156, 0.0, 5.194], [2.078, 7.249, 5.194], [4.156, 5.901, 5.194], [2.078, 1.348, 5.194], [0.047, 4.414, 7.132], [4.157, 4.52, 7.226], [8.295, 10.541, 7.361], [4.15, 10.517, 7.372], [6.226, 2.965, 7.217], [6.248, 8.923, 7.26], [2.057, 8.933, 7.266], [2.119, 2.87, 7.296], [0.079, 5.725, 9.153], [4.256, 5.966, 9.21], [2.093, 7.126, 9.164], [6.436, 7.156, 9.177], [6.156, 1.5, 9.351], [4.112, 11.922, 9.491], [8.156, 11.871, 9.514], [1.976, 1.394, 9.452], [4.664, 9.099, 11.281], [4.127, 5.026, 11.465], [8.253, 4.729, 11.473], [7.045, 7.727, 11.711], [1.854, 7.642, 11.689], [1.861, 2.858, 11.7], [6.183, 2.765, 11.661], [7.807, 11.224, 12.029], [4.099, 11.787, 12.08], [4.555, 7.153, 13.057], [6.122, 5.231, 13.096], [3.083, 9.6, 13.239], [1.692, 11.65, 13.248], [5.894, 10.012, 13.482], [0.278, 8.979, 13.718], [3.053, 4.869, 13.814], [0.448, 6.032, 13.745], [5.914, 0.917, 13.801], [3.361, 1.967, 13.873], [6.624, 7.435, 14.663], [2.47, 7.431, 14.711], [5.261, 3.481, 14.798], [1.107, 3.512, 14.818], [3.889, 11.374, 14.883], [7.989, 11.369, 14.849], [4.606, 8.937, 15.513], [1.841, 1.093, 15.607], [4.505, 5.914, 15.562], [7.39, 5.004, 15.551], [7.328, 2.006, 15.555], [1.73, 9.87, 15.611], [0.415, 7.457, 16.437], [3.179, 3.505, 16.517], [5.936, 11.351, 16.53], [7.284, 9.388, 16.434], [1.794, 5.492, 16.484], [4.579, 1.553, 16.522], [3.148, 10.873, 17.384], [5.955, 6.941, 17.314], [0.401, 3.009, 17.373], [0.408, 11.874, 17.38], [3.195, 7.947, 17.308], [5.964, 4.004, 17.339], [5.248, 9.388, 18.214], [8.025, 5.481, 18.192], [2.494, 1.541, 18.241], [1.083, 9.402, 18.22], [3.878, 5.48, 18.208], [6.646, 1.542, 18.223], [7.337, 7.93, 19.067], [1.792, 4.002, 19.089], [4.565, 11.858, 19.1], [7.332, 10.881, 19.093], [1.802, 6.961, 19.067], [4.58, 3.022, 19.099], [5.94, 5.469, 19.955], [0.405, 1.535, 19.974], [3.175, 9.41, 19.968], [4.565, 7.444, 19.951], [7.337, 3.512, 19.959], [1.791, 11.378, 19.989], [0.425, 8.932, 20.862], [3.183, 4.987, 20.843], [5.958, 1.041, 20.858], [5.945, 9.906, 20.856], [0.399, 5.958, 20.811], [3.181, 2.027, 20.861], [2.497, 7.457, 21.694], [5.25, 3.501, 21.726], [8.027, 11.366, 21.752], [6.623, 7.429, 21.678], [1.084, 3.484, 21.712], [3.862, 11.373, 21.743], [4.565, 5.966, 22.599], [7.321, 2.022, 22.607], [1.84, 9.94, 22.633], [4.558, 8.922, 22.574], [7.315, 4.959, 22.541], [1.78, 1.048, 22.613]]}}, {"contact_face": "(110)", "contact_strains_percent": [4.6, 4.2], "area_angstrom2": 73.6, "formula": "Al18As40In19Mo49Si16", "electron_barrier_eV": 0.51, "hole_barrier_eV": 0.85, "interface_energy_J_per_m2": 1.56, "k_mesh": [4, 4, 1], "largest_force_eV_per_angstrom": 0.088, "relaxation_settled": true, "thickest_mixed_layer_angstrom": 0.1, "contact_atoms": 65, "contact_atoms_over_3.6_angstrom_from_the_semiconductors": 41, "structure_from_the_learned_potential": {"lattice_angstrom": [[4.156, 5.901, 0.0], [-8.311, 5.901, 0.0], [0.082, -2.336, 40.101]], "species": ["Si", "Si", "Si", "Si", "Mo", "Mo", "Mo", "Mo", "Mo", "Mo", "Mo", "Mo", "Mo", "Mo", "In", "In", "As", "As", "As", "In", "As", "As", "As", "Al", "Al", "Al", "As", "As", "In", "As", "As", "In", "In", "Al", "Al", "Al", "As", "As", "As", "As", "As", "As", "In", "In", "In", "Al", "As", "Al", "As", "Al", "As", "As", "As", "As", "In", "In", "In", "Al", "As", "Al", "As", "Al", "As", "As", "As", "As", "In", "In", "In", "Al", "As", "Al", "As", "Al", "As", "As", "As", "As", "In", "In", "In", "Al", "As", "Al", "Al", "As", "As", "As", "In", "As", "Mo", "Mo", "As", "Mo", "Si", "Si", "Si", "Si", "Mo", "Mo", "Mo", "Mo", "Mo", "Mo", "Mo", "Mo", "Mo", "Mo", "Mo", "Mo", "Si", "Si", "Si", "Si", "Mo", "Mo", "Mo", "Mo", "Mo", "Mo", "Mo", "Mo", "Mo", "Mo", "Mo", "Mo", "Si", "Si", "Si", "Si", "Mo", "Mo", "Mo", "Mo", "Mo", "Mo", "Mo", "Mo", "Mo", "Mo", "Mo", "Mo"], "cartesian_positions_angstrom": [[1.956, 4.3, -17.327], [-6.301, 5.706, -17.318], [-2.134, 7.174, -17.243], [-2.184, 2.769, -17.24], [-3.639, 9.491, -16.423], [3.443, 6.385, -16.407], [-0.578, 9.324, -16.26], [0.436, 6.574, -16.244], [-6.288, 7.971, -15.886], [-4.254, 6.475, -15.743], [-0.113, 3.487, -15.732], [-2.175, 4.976, -15.611], [2.462, 4.676, -14.83], [-6.743, 5.174, -14.82], [-2.069, 7.79, -14.331], [-2.51, 2.361, -14.242], [0.255, 1.416, -14.17], [0.069, 5.281, -13.95], [-4.304, 4.798, -13.811], [-5.201, 7.948, -13.378], [-4.105, 10.272, -12.966], [-2.104, 7.233, -11.606], [2.017, 7.402, -11.608], [0.006, 5.988, -11.471], [-4.089, 5.732, -11.35], [4.072, 6.038, -11.242], [-6.153, 7.085, -11.142], [0.023, 4.57, -9.43], [-2.13, 8.834, -9.464], [-4.139, 4.448, -9.294], [-4.154, 10.508, -9.242], [-2.039, 2.939, -9.402], [-6.188, 8.907, -9.271], [-0.008, 5.903, -7.3], [-4.153, 5.895, -7.264], [-4.15, 11.832, -7.2], [-2.089, 7.256, -7.328], [2.083, 7.253, -7.301], [-6.225, 7.248, -7.244], [-4.156, 4.554, -5.194], [-4.156, 10.455, -5.194], [0.0, 4.554, -5.194], [-2.078, 8.852, -5.194], [2.078, 2.951, -5.194], [-2.078, 2.951, -5.194], [-4.156, 5.901, -3.117], [-2.078, 7.249, -3.117], [4.156, 5.901, -3.117], [-6.233, 7.249, -3.117], [0.0, 5.901, -3.117], [2.078, 7.249, -3.117], [-4.156, 4.554, -1.039], [-4.156, 10.455, -1.039], [0.0, 4.554, -1.039], [-2.078, 8.852, -1.039], [2.078, 2.951, -1.039], [-2.078, 2.951, -1.039], [-4.156, 5.901, 1.039], [-2.078, 7.249, 1.039], [4.156, 5.901, 1.039], [-6.233, 7.249, 1.039], [0.0, 5.901, 1.039], [2.078, 7.249, 1.039], [-4.156, 4.554, 3.117], [-4.156, 10.455, 3.117], [0.0, 4.554, 3.117], [-2.078, 8.852, 3.117], [-6.233, 8.852, 3.117], [-2.078, 2.951, 3.117], [-4.156, 5.901, 5.194], [-2.078, 7.249, 5.194], [4.156, 5.901, 5.194], [-6.233, 7.249, 5.194], [0.0, 5.901, 5.194], [2.078, 7.249, 5.194], [-4.117, 10.415, 7.191], [0.0, 4.553, 7.292], [-4.176, 4.573, 7.303], [-2.092, 2.983, 7.221], [-2.032, 8.8, 7.326], [-6.225, 8.819, 7.36], [-4.07, 11.914, 9.133], [2.032, 7.131, 9.192], [-4.328, 5.941, 9.371], [-0.119, 5.776, 9.448], [-2.22, 7.23, 9.571], [-6.281, 7.445, 9.639], [-4.014, 10.004, 10.626], [-1.876, 3.126, 10.915], [-4.481, 4.237, 11.308], [-1.376, 5.847, 11.835], [-2.585, 8.34, 11.882], [1.256, 5.204, 11.985], [-5.652, 8.716, 11.994], [-4.16, 6.478, 12.793], [-4.05, 10.77, 12.902], [-0.065, 7.762, 12.887], [0.015, 3.195, 12.947], [-2.628, 4.228, 13.472], [2.48, 6.956, 13.549], [-1.563, 9.966, 13.582], [-6.679, 7.122, 13.599], [-0.029, 5.558, 14.42], [2.122, 4.154, 14.454], [-4.115, 8.594, 14.466], [-2.094, 7.061, 14.469], [-4.668, 5.604, 15.229], [-0.583, 2.585, 15.272], [-3.602, 11.516, 15.304], [0.52, 8.567, 15.248], [-6.237, 7.829, 16.084], [-2.085, 4.828, 16.069], [-2.057, 9.298, 16.123], [2.065, 6.342, 16.081], [-3.643, 7.06, 16.954], [0.503, 4.107, 16.948], [-4.688, 10.029, 16.95], [-0.512, 7.07, 16.94], [-4.15, 4.124, 17.78], [-0.009, 1.167, 17.788], [-6.232, 5.602, 17.78], [-2.086, 2.642, 17.792], [-2.597, 8.535, 18.633], [1.547, 5.596, 18.639], [-5.726, 8.55, 18.63], [-1.556, 5.588, 18.641], [-4.165, 10.752, 19.454], [-0.007, 7.805, 19.481], [-4.146, 6.348, 19.457], [-0.008, 3.389, 19.484], [-1.538, 10.036, 20.297], [2.594, 7.09, 20.334], [-6.775, 7.054, 20.299], [-2.605, 4.107, 20.331], [-2.067, 7.071, 21.189], [2.054, 4.128, 21.168], [-4.157, 8.55, 21.159], [-0.006, 5.597, 21.194], [-4.633, 5.626, 21.944], [-0.516, 2.696, 22.04], [-3.682, 11.461, 21.94], [0.506, 8.486, 22.034]]}, "structure_relaxed_in_r2scan": {"lattice_angstrom": [[4.156, 5.901, 0.0], [-8.311, 5.901, 0.0], [0.076, -2.315, 40.047]], "species": ["Si", "Si", "Si", "Si", "Mo", "Mo", "Mo", "Mo", "Mo", "Mo", "Mo", "Mo", "Mo", "Mo", "In", "In", "As", "As", "As", "In", "As", "As", "As", "Al", "Al", "Al", "As", "As", "In", "As", "As", "In", "In", "Al", "Al", "Al", "As", "As", "As", "As", "As", "As", "In", "In", "In", "Al", "As", "Al", "As", "Al", "As", "As", "As", "As", "In", "In", "In", "Al", "As", "Al", "As", "Al", "As", "As", "As", "As", "In", "In", "In", "Al", "As", "Al", "As", "Al", "As", "As", "As", "As", "In", "In", "In", "Al", "As", "Al", "Al", "As", "As", "As", "In", "As", "Mo", "Mo", "As", "Mo", "Si", "Si", "Si", "Si", "Mo", "Mo", "Mo", "Mo", "Mo", "Mo", "Mo", "Mo", "Mo", "Mo", "Mo", "Mo", "Si", "Si", "Si", "Si", "Mo", "Mo", "Mo", "Mo", "Mo", "Mo", "Mo", "Mo", "Mo", "Mo", "Mo", "Mo", "Si", "Si", "Si", "Si", "Mo", "Mo", "Mo", "Mo", "Mo", "Mo", "Mo", "Mo", "Mo", "Mo", "Mo", "Mo"], "cartesian_positions_angstrom": [[2.013, 4.268, -17.326], [-6.314, 5.708, -17.324], [-2.088, 7.189, -17.22], [-2.171, 2.721, -17.232], [-3.579, 9.44, -16.428], [3.464, 6.338, -16.401], [-0.567, 9.347, -16.263], [0.451, 6.508, -16.246], [-6.247, 7.95, -15.872], [-4.217, 6.487, -15.727], [-0.084, 3.473, -15.719], [-2.109, 4.963, -15.582], [2.412, 4.675, -14.849], [-6.728, 5.088, -14.854], [-2.102, 7.835, -14.284], [-2.495, 2.333, -14.254], [0.238, 1.358, -14.156], [0.011, 5.298, -13.932], [-4.245, 4.747, -13.83], [-5.233, 7.966, -13.366], [-4.125, 10.278, -12.977], [-2.117, 7.238, -11.595], [1.979, 7.439, -11.594], [-0.005, 5.998, -11.446], [-4.099, 5.733, -11.35], [4.032, 6.068, -11.293], [-6.169, 7.069, -11.14], [0.015, 4.556, -9.418], [-2.144, 8.848, -9.471], [-4.149, 4.454, -9.283], [-4.16, 10.531, -9.27], [-2.055, 2.937, -9.381], [-6.181, 8.911, -9.291], [-0.01, 5.9, -7.307], [-4.16, 5.908, -7.267], [-4.149, 11.828, -7.214], [-2.089, 7.271, -7.333], [2.081, 7.252, -7.288], [-6.23, 7.264, -7.25], [-4.156, 4.554, -5.194], [-4.156, 10.455, -5.194], [0.0, 4.554, -5.194], [-2.078, 8.852, -5.194], [2.078, 2.951, -5.194], [-2.078, 2.951, -5.194], [-4.156, 5.901, -3.117], [-2.078, 7.249, -3.117], [4.156, 5.901, -3.117], [-6.233, 7.249, -3.117], [0.0, 5.901, -3.117], [2.078, 7.249, -3.117], [-4.156, 4.554, -1.039], [-4.156, 10.455, -1.039], [0.0, 4.554, -1.039], [-2.078, 8.852, -1.039], [2.078, 2.951, -1.039], [-2.078, 2.951, -1.039], [-4.156, 5.901, 1.039], [-2.078, 7.249, 1.039], [4.156, 5.901, 1.039], [-6.233, 7.249, 1.039], [0.0, 5.901, 1.039], [2.078, 7.249, 1.039], [-4.156, 4.554, 3.117], [-4.156, 10.455, 3.117], [0.0, 4.554, 3.117], [-2.078, 8.852, 3.117], [-6.233, 8.852, 3.117], [-2.078, 2.951, 3.117], [-4.156, 5.901, 5.194], [-2.078, 7.249, 5.194], [4.156, 5.901, 5.194], [-6.233, 7.249, 5.194], [0.0, 5.901, 5.194], [2.078, 7.249, 5.194], [-4.123, 10.419, 7.196], [0.006, 4.553, 7.29], [-4.196, 4.561, 7.299], [-2.096, 2.99, 7.22], [-2.048, 8.778, 7.342], [-6.224, 8.814, 7.371], [-4.076, 11.942, 9.139], [2.028, 7.163, 9.198], [-4.387, 5.93, 9.377], [-0.111, 5.8, 9.438], [-2.251, 7.176, 9.56], [-6.295, 7.465, 9.649], [-4.025, 10.056, 10.65], [-1.952, 3.148, 10.935], [-4.645, 4.162, 11.229], [-1.37, 5.9, 11.834], [-2.551, 8.358, 11.859], [1.256, 5.201, 11.967], [-5.619, 8.697, 12.021], [-4.126, 6.484, 12.784], [-4.043, 10.832, 12.886], [-0.061, 7.798, 12.888], [0.032, 3.183, 12.899], [-2.563, 4.263, 13.451], [2.46, 7.01, 13.515], [-1.553, 9.968, 13.57], [-6.673, 7.108, 13.583], [0.002, 5.57, 14.424], [2.145, 4.167, 14.431], [-4.095, 8.606, 14.454], [-2.067, 7.075, 14.472], [-4.646, 5.626, 15.226], [-0.576, 2.608, 15.246], [-3.591, 11.509, 15.302], [0.521, 8.601, 15.24], [-6.224, 7.846, 16.047], [-2.074, 4.835, 16.06], [-2.054, 9.302, 16.113], [2.079, 6.354, 16.075], [-3.634, 7.073, 16.918], [0.505, 4.112, 16.918], [-4.653, 10.036, 16.951], [-0.492, 7.096, 16.912], [-4.134, 4.128, 17.745], [0.002, 1.182, 17.759], [-6.221, 5.609, 17.75], [-2.071, 2.644, 17.766], [-2.583, 8.55, 18.608], [1.575, 5.608, 18.605], [-5.724, 8.547, 18.591], [-1.55, 5.586, 18.612], [-4.151, 10.758, 19.432], [0.006, 7.817, 19.449], [-4.137, 6.333, 19.408], [-0.004, 3.391, 19.447], [-1.522, 10.047, 20.265], [2.584, 7.091, 20.298], [-6.772, 7.073, 20.257], [-2.574, 4.121, 20.298], [-2.047, 7.077, 21.135], [2.072, 4.127, 21.107], [-4.152, 8.534, 21.091], [0.013, 5.606, 21.15], [-4.611, 5.644, 21.893], [-0.492, 2.716, 21.99], [-3.693, 11.484, 21.906], [0.512, 8.488, 21.997]]}}], "notes_on_the_results": {"notes": ["in cell 2 the two interfaces together are rich in the semiconductor's anions, as the search could choose among a face's endings and add atoms; a real contact with fewer to draw on could have another barrier", "the search could add or remove atoms at the chemical potentials given, as if from a reservoir, and the interface energy includes what that gained; had the two crystals been their only source, with pure elements left over or the alloy's proportions shifted, the same cells would give 1.80 J/m², or less if those elements reacted in turn"]}, "run_times": ["structure search with the learned potential PET-MAD, 2 runs (142 to 188 atoms): 764 to 882 s each on 16 vCPUs (AMD EPYC, Intel Xeon).", "r²SCAN relaxation in our DFT code, 2 runs (142 to 188 atoms): 219 to 399 s each on 16 vCPUs (AMD EPYC).", "r²SCAN single point in our DFT code (188 atoms): 388 s on 60 vCPUs (AMD EPYC).", "r²SCAN single point in our DFT code (142 atoms): 217 s on 16 vCPUs (AMD EPYC)."]}